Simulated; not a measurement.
{"what": "The passage of one Pb atom through monolayer 1T-HfSe₂ with one Se vacancy in the upper face.", "series": ["Metals through monolayer 1T-HfSe₂ with one Se vacancy in the upper face (the metal changes)", "Pb through openings in monolayer 1T-HfSe₂ (the opening changes)", "Pb through sheets with one chalcogen vacancy in the upper face (the sheet changes)"], "method": "Plane-wave PAW DFT in our DFT code, with a smooth cutoff about 450 eV, Gaussian smearing of 0.01 eV, a dipole correction and a search for lower electronic states at each minimum and top. Structures, and every value that names no other method, are from r²SCAN+rVV10 on Γ alone, at its own lattice constant. The values of HSE06+rVV10, rev-vdW-DF2, RPBE are single points at those structures, and not their own minima or saddles. HSE06's rVV10 has our DFT code's own fitted damping. RPBE has no dispersion. Each value under energies includes the change that r²SCAN+rVV10 gave on a Γ-centred 3×3 k-mesh. The periodic cell is neutral, with one guest, and the sheet free-standing, with no substrate, metal film or field. Energies are static, with no zero-point or thermal terms, and with collinear spin and no spin–orbit coupling.", "search": "The learned potential PET-MAD-S 1.6 proposed the structures: it dropped the atom on up to ten spots of each face (or of one, where they're alike) and put it at 16 random places in the sheet, all within 2.8 Å of the defect's middle, and relaxed 10 ways through, of which 2 had their minima relaxed in DFT. The minima and tops given here were then relaxed in r²SCAN+rVV10, with every atom free and the cell fixed, the tops by a climbing elastic band. The atom was also dropped into the widest channel in r²SCAN+rVV10 itself. The path is the lowest over all those hops, which may be joined through copies by symmetry. Hops that looked far lower than the highest weren't climbed. No path was tried on which the atom stays behind in place of one of the sheet's, so a lower route may exist. The landings and the path were chosen on the coarser k-mesh. In choosing the deepest minimum, one more within 0.15 eV of the lowest was also compared on the finer one.", "lab_check": "The barriers are unchecked, as we found no measured one for a metal's passage through a known opening. Against related measurements, mostly on supported sheets or bulk crystals, r²SCAN+rVV10 missed two of our marks. Taking a top under the free atom's energy plus 0.3 eV as passable, it gave 4 of 5 reported outcomes (3 of them inferred with DFT's help), but not the only one that was blocked, Au at bilayer silica. For K on graphene it gave a binding 46% (0.46 eV) stronger, and a height just over 7% lower, than those on graphite, against marks of 25% and 7%. It met our marks on 6 bond lengths in graphene's holes (1.2% off on average; 4 are EXAFS fits of N-doped carbon powders) and on adatoms' sites and magnetism (5 of 6 right, but not Co's site).", "known_errors": "The search can miss a lower path or minimum. A second one, with other random starts and twice the effort, moved 5 of 58 random cases' barriers by over 0.1 eV: one down by 0.4 eV (53%), and four up by 8 to 14%. Another learned potential led DFT to a barrier over 0.1 eV lower in 2 of 27 (by 4 to 5%), and to such a deeper minimum in 1 of 28 (by 7% of its binding). Cells about twice as large moved 10 barriers by 0.05 eV on average (1.5% of their mean, but 45% of the smallest), and their binding energies by up to 7%, though the cases that depend most on the k-mesh weren't among them. In 4 cases VASP, on the same structures, differed by up to 0.02 eV in the barrier (at most 8%) and up to 0.13 eV in the binding energy (29% of that one).", "definitions": "A minimum counts if the guest has pulled none of the sheet's atoms from its place and lies within 3.6 Å of the defect's axis, or else only where no other was found. A landing is the lowest such one that an atom dropped from that side relaxed into, which can lie within the sheet, or at which the proposed paths stopped at over 2.1 Å from the middle on that side, if the way from there has the same top. A barrier is the path's top over that landing, so it leaves out the energy to get away again afterwards. The binding energy is the free atom's and the empty sheet's, less that of the deepest minimum that counts, which needn't lie on the path. A height is over the sheet's middle plane, as that lies about the atom. The solid metal is fcc Pb.", "doubts": ["Some of these results are doubtful; see the notes after them."], "empty_sheet": {"cell": "Hf16Se31", "unstrained_lattice_constant_A": 3.755, "faces_are_alike": false, "widest_straight_channel_radius_to_the_nuclei_A": 2.09, "cell_moment_muB": {"r²SCAN+rVV10": 0.0, "HSE06+rVV10": 0.0, "rev-vdW-DF2": 0.0, "RPBE": 0.0}, "highest_filled_and_lowest_empty_level_from_the_upper_vacuum_eV": {"r²SCAN+rVV10": [-4.99, -4.84], "HSE06+rVV10": [-5.04, -4.71]}, "about": "This is the lowest form that was found from starts near the plain cut. One whose atoms have hopped to other sites could be lower.", "largest_move_as_the_opening_relaxed_A": 0.43}, "free_atom_moment_muB": {"r²SCAN+rVV10": 2.0, "HSE06+rVV10": 2.0, "rev-vdW-DF2": 2.0, "RPBE": 2.0}, "outcome": "In r²SCAN+rVV10 the cell's moment is 2 μB at the upper landing and 0 at the top, so the barrier assumes that the spin changes freely on the way.", "energies": {"barrier_from_above_eV": {"r²SCAN+rVV10": 3.98, "HSE06+rVV10": 3.84, "rev-vdW-DF2": 3.6, "RPBE": 3.81}, "barrier_from_below_eV": {"r²SCAN+rVV10": 2.63, "HSE06+rVV10": 2.41, "rev-vdW-DF2": 2.46, "RPBE": 2.71}, "binding_energy_eV": {"r²SCAN+rVV10": 2.9, "HSE06+rVV10": 3.07, "rev-vdW-DF2": 2.98, "RPBE": 2.31}, "top_over_the_free_atom_eV": {"r²SCAN+rVV10": 1.08, "HSE06+rVV10": 0.77, "rev-vdW-DF2": 0.63, "RPBE": 1.5}, "deepest_minimum_over_the_solid_metal_eV": {"r²SCAN+rVV10": 0.2}, "top_over_the_solid_metal_eV": {"r²SCAN+rVV10": 4.18}, "deepest_minimum_over_an_adatom_on_the_perfect_sheet_eV": {"r²SCAN+rVV10": -1.05, "HSE06+rVV10": -1.17, "rev-vdW-DF2": -0.79, "RPBE": -0.76}, "top_over_an_adatom_on_the_perfect_sheet_eV": {"r²SCAN+rVV10": 2.93, "HSE06+rVV10": 2.67, "rev-vdW-DF2": 2.81, "RPBE": 3.04}}, "agreement": {"barrier_from_above": "The 4 functionals span 0.38 eV (10% of r²SCAN+rVV10's value), and agree on the sign.", "binding_energy": "The 4 functionals span 0.76 eV (26% of r²SCAN+rVV10's value), and agree on the sign.", "top_over_the_free_atom": "The 4 functionals span 0.87 eV (81% of r²SCAN+rVV10's value), and agree on the sign."}, "rates": {"about": "log₁₀ of the passages a second of an atom at the upper landing, by Arrhenius's law with an assumed, and not calculated, attempt frequency of 10¹³ per second. It leaves out getting away on the far side, and the atom's leaving by easier ways.", "at_100_C": {"r²SCAN+rVV10": -40.8, "HSE06+rVV10": -38.9, "rev-vdW-DF2": -35.6, "RPBE": -38.5, "spread_in_decades": 5.1}, "at_400_C": {"r²SCAN+rVV10": -16.8, "HSE06+rVV10": -15.7, "rev-vdW-DF2": -14.0, "RPBE": -15.5, "spread_in_decades": 2.8}}, "landing_from_above": {"height_A": 2.48, "nearest_neighbours_A": {"Se": [3.02, 3.02], "Hf": [3.34, 3.34]}, "guest_hirshfeld_moment_muB": 0.01, "guest_bader_charge_e": 0.29, "largest_move_of_a_sheet_atom_A": 0.29, "cell_moment_muB": {"r²SCAN+rVV10": 2.0, "HSE06+rVV10": 2.0, "rev-vdW-DF2": 2.0, "RPBE": 2.0}, "about_the_moments": "On the finer k-mesh r²SCAN+rVV10 gives the cell 0.0 μB, so these moments, and the splitting of any levels, come partly from the coarser one.", "highest_filled_and_lowest_empty_level_from_the_upper_vacuum_eV": {"r²SCAN+rVV10": [-4.85, -4.76], "HSE06+rVV10": [-4.89, -4.63]}}, "landing_from_below": {"height_A": -3.22, "nearest_neighbours_A": {"Se": [2.8, 2.8], "Hf": [3.13]}, "guest_hirshfeld_moment_muB": 0.01, "guest_bader_charge_e": 0.73, "largest_move_of_a_sheet_atom_A": 0.11, "cell_moment_muB": {"r²SCAN+rVV10": 2.0, "HSE06+rVV10": 2.0, "rev-vdW-DF2": 0.0, "RPBE": 2.0}, "about_the_moments": "On the finer k-mesh r²SCAN+rVV10 gives the cell 0.22 μB, so these moments, and the splitting of any levels, come partly from the coarser one.", "highest_filled_and_lowest_empty_level_from_the_upper_vacuum_eV": {"r²SCAN+rVV10": [-4.99, -4.89], "HSE06+rVV10": [-5.03, -4.77]}}, "top_of_the_path": {"height_A": -1.13, "nearest_neighbours_A": {"Se": [2.58], "Hf": [2.74, 2.88]}, "guest_hirshfeld_moment_muB": 0.0, "guest_bader_charge_e": 0.03, "sheet_bonds_opened": ["Hf–Se from 2.64 to 4.98 Å"], "largest_move_of_a_sheet_atom_A": 1.75, "cell_moment_muB": {"r²SCAN+rVV10": 0.0, "HSE06+rVV10": 0.0, "rev-vdW-DF2": 0.0, "RPBE": 0.0}, "about_the_moments": "On the finer k-mesh r²SCAN+rVV10 gives the cell 0.22 μB, so these moments, and the splitting of any levels, come partly from the coarser one.", "highest_filled_and_lowest_empty_level_from_the_upper_vacuum_eV": {"r²SCAN+rVV10": [-4.98, -4.83], "HSE06+rVV10": [-5.03, -4.72]}, "energy_of_bending_the_sheet_alone_eV": 3.71}, "path": {"about": "From above to below, in r²SCAN+rVV10, without the finer mesh. Energies count from the landing from above, and the images' include the smearing's entropy.", "steps": [{"minimum_eV": 0.0, "height_A": 2.48, "nearest_neighbours_A": {"Se": [3.02, 3.02], "Hf": [3.34, 3.34]}}, {"hop": "climbed", "top_eV": 3.71, "images_height_A": [2.48, 1.83, 1.17, 0.65, -0.29, -1.13, -2.4, -3.17, -3.22], "images_eV": [0.0, 1.09, 1.5, 2.45, 3.35, 3.71, 2.85, 1.68, 1.2], "images_cell_moment_muB": [2.0, 0.0, 0.0, 0.0, 2.0, 0.0, 0.0, 2.0, 2.0]}, {"minimum_eV": 1.2, "height_A": -3.22, "nearest_neighbours_A": {"Se": [2.8, 2.8], "Hf": [3.13]}}], "crosses_this_far_from_the_axis_A": 1.0, "higher_paths_tops_eV": [3.88]}, "structures": {"about": "Cartesian positions in Å, from r²SCAN+rVV10, of the guest and of 24 of the sheet's atoms about its way.", "cell": [[15.019, 0.0, 0.0], [-7.51, 13.007, 0.0], [0.0, 0.0, 17.0]], "empty": ["Hf -2.17 1.26 -0.26", "Se -1.81 -1.05 -1.49", "Hf -3.79 4.41 0.06", "Se -1.87 3.17 1.50", "Se -3.93 2.27 -1.70", "Hf 0.00 -2.51 -0.26", "Se 1.81 -3.20 1.50", "Se 0.00 -4.53 -1.70", "Hf 2.18 1.26 -0.26", "Se 3.68 0.04 1.50", "Se 1.81 -1.05 -1.49", "Hf 0.00 4.35 0.00", "Se 1.87 3.17 1.50", "Se 0.00 2.10 -1.49", "Se -1.89 5.42 -1.53", "Hf 3.77 -2.18 0.00", "Se 3.93 2.27 -1.70", "Hf -5.71 1.07 0.06", "Se -3.68 0.04 1.50", "Se -5.64 -1.08 -1.53", "Hf -1.92 -5.48 0.06", "Hf -3.77 -2.18 0.00", "Se -1.81 -3.20 1.50", "Se -3.75 -4.35 -1.53"], "landing_from_above": ["Pb -0.68 -0.39 2.27", "Hf -1.99 1.14 -0.40", "Se -1.93 -1.12 -1.75", "Hf -3.76 4.35 0.10", "Se -1.80 3.06 1.46", "Se -3.91 2.25 -1.64", "Hf -0.01 -2.29 -0.40", "Se 1.75 -3.09 1.46", "Se -0.01 -4.52 -1.64", "Hf 2.03 1.17 -0.24", "Se 3.61 0.01 1.53", "Se 1.91 -1.06 -1.67", "Hf 0.00 4.36 -0.04", "Se 1.81 3.12 1.53", "Se 0.04 2.18 -1.67", "Se -1.92 5.41 -1.52", "Hf 3.77 -2.18 -0.04", "Se 3.88 2.24 -1.57", "Hf -5.67 1.10 0.06", "Se -3.57 0.00 1.48", "Se -5.67 -1.04 -1.55", "Hf -1.88 -5.46 0.06", "Hf -3.80 -2.19 -0.10", "Se -1.79 -3.09 1.48", "Se -3.74 -4.39 -1.55"], "landing_from_below": ["Pb -1.78 1.02 -3.34", "Hf -2.19 1.26 -0.24", "Se -1.82 -1.13 -1.55", "Hf -3.78 4.40 0.07", "Se -1.87 3.15 1.50", "Se -4.02 2.32 -1.69", "Hf 0.07 -2.52 -0.22", "Se 1.84 -3.21 1.52", "Se 0.00 -4.54 -1.65", "Hf 2.21 1.20 -0.22", "Se 3.70 0.01 1.52", "Se 1.82 -1.05 -1.51", "Hf -0.02 4.42 0.00", "Se 1.82 3.13 1.48", "Se 0.07 2.15 -1.55", "Se -1.91 5.42 -1.57", "Hf 3.81 -2.20 -0.03", "Se 3.93 2.27 -1.65", "Hf -5.70 1.08 0.07", "Se -3.66 0.04 1.50", "Se -5.65 -1.06 -1.57", "Hf -1.92 -5.47 0.08", "Hf -3.84 -2.19 0.00", "Se -1.80 -3.15 1.48", "Se -3.75 -4.35 -1.54"], "top_of_the_path": ["Pb -1.21 -0.21 -1.56", "Hf -2.12 2.17 -0.57", "Se -2.16 -2.38 -2.57", "Hf -3.93 4.59 0.39", "Se -1.92 3.27 1.71", "Se -4.18 2.62 -1.86", "Hf 0.04 -2.60 -0.53", "Se 1.69 -3.09 1.47", "Se 0.04 -4.84 -1.71", "Hf 2.12 1.21 -0.23", "Se 3.65 0.00 1.52", "Se 1.96 -1.04 -1.66", "Hf 0.13 4.52 0.35", "Se 1.87 3.05 1.69", "Se 0.26 2.55 -1.57", "Se -1.91 5.34 -1.25", "Hf 3.74 -2.19 -0.03", "Se 3.93 2.30 -1.52", "Hf -5.59 1.07 -0.20", "Se -3.29 0.11 0.72", "Se -5.73 -1.08 -1.74", "Hf -1.89 -5.52 0.12", "Hf -3.78 -2.37 -0.48", "Se -1.83 -3.09 1.23", "Se -3.85 -4.76 -1.58"]}, "notes_on_the_results": {"doubts": ["The finer k-mesh moved r²SCAN+rVV10's barrier from 3.70 to 3.98 eV, so it probably depends on the cell's size too. On that mesh the guest leaves a band partly filled, which at this coverage costs an energy that a lone atom wouldn't pay."]}, "run_times": ["relaxation with r²SCAN+rVV10 in our DFT code (3 atoms): 8 s on 8 vCPUs (AMD EPYC).", "starting structures, relaxed by the learned potential PET-MAD-S 1.6 (47 atoms): 27 s on 4 vCPUs (AMD EPYC).", "r²SCAN+rVV10 relaxations in our DFT code, with searches for lower electronic states, 22 runs (47 to 48 atoms): 92 to 1,215 s each on 16 vCPUs (AMD EPYC, AMD EPYC 9755, Intel Xeon).", "a search for resting places and paths, by the learned potential PET-MAD-S 1.6 (48 atoms): 561 s on 8 vCPUs (AMD EPYC).", "r²SCAN+rVV10 climbing elastic band in our DFT code, with a search for lower electronic states at its top, 2 runs (48 atoms): 2,082 to 2,938 s each on 16 vCPUs (AMD EPYC, Intel Xeon).", "single points in our DFT code, with searches for lower electronic states, by r²SCAN+rVV10, rev-vdW-DF2, RPBE, 6 runs (1 to 48 atoms): 247 to 1,985 s each on 16 vCPUs (AMD EPYC, AMD EPYC 9755, Intel Xeon).", "HSE06+rVV10 single point in our DFT code, started from r²SCAN+rVV10's, with searches for lower electronic states, 3 runs (48 atoms): 49 to 65 s each on one H100.", "single points in our DFT code, with searches for lower electronic states, by r²SCAN+rVV10 (47 atoms): 599 s on 16 vCPUs (Intel Xeon).", "HSE06+rVV10 single point in our DFT code, started from r²SCAN+rVV10's, with searches for lower electronic states, 2 runs (1 to 47 atoms): 20 to 49 s each on one H200.", "r²SCAN+rVV10 relaxation of the solid metal in our DFT code (1 atoms): 16 s on 8 vCPUs (AMD EPYC)."]}